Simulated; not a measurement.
{"series": "A free film of a compound in the phase tetragonal (P4₂/nmc) with (001) faces, 6 layers of cations thick, in a 2×1 cell, at its crystal's own lattice, bare", "what_changes": "the compound", "about": "These values are gathered from the members' own records, and the series may have further members that aren't given here. A pair of members is compared in the methods that have both. The methods disagree on it if two put it in opposite orders, each by more than any stated margin, and it's otherwise too close to tell if one is within that margin. Signs are counted likewise. A percentage is null where the mean size is within the margin. Agreement between methods doesn't show that they're right.", "quantities": [{"quantity": "the mean surface energy of its two faces, in J/m²", "methods_and_checks": ["Single points, in VASP unless another code is named, on r²SCAN+rVV10 structures that the learned potential PET-MAD searched, at 0 K with static nuclei. One-shot HSE06 is HSE06's energy and levels on r²SCAN+rVV10's orbitals, without self-consistency. r²SCAN+rVV10's bare surface energies, as means over Wulff shapes, against 17 measured on oxides, nearly all by calorimetry on powders: 28% off on average (our mark is 25%), and 7 are too large in size; the changes between them are 79% off (mark 50%), and 37 of 49 go the right way. This missed our marks. The measurements disagree too: monoclinic ZrO2 has 3.45 J/m² by its heat of solution (Radha et al., 2009), and 1.93 by that of adsorbing water (Drazin and Castro, 2015). r²SCAN+rVV10's shifts of the outer atoms, against 18 from diffraction on TiO2, Al2O3, MgO and ZnO: 64% off on average (our mark is 40%), and 12 are too large in size; 16 of 18 have the right sign. This missed our marks. A search with twice the effort, from another seed, found a lower form, by over 0.02 J/m², in 0 of 40 bare films that keep their phase. The largest gain was 0.00 J/m², or 0% of their mean surface energy. The records give the forms so found, but a film with no such start may have missed as much."], "members": [{"member": "HfO2", "note": "A film that we count as having left this phase is 0.19 J/m² lower in r²SCAN+rVV10. Any faces with which it leaves its phase are passed over, so its faces needn't be those that it has at other thicknesses.", "r²SCAN+rVV10": 1.776, "r²SCAN": 1.482, "PBEsol": 1.441, "LDA": 1.751, "one-shot HSE06": 1.32, "HSE06": 1.316}, {"member": "ZrO2", "note": "A film that we count as having left this phase is 0.02 J/m² lower in r²SCAN+rVV10.", "r²SCAN+rVV10": 1.648, "r²SCAN": 1.383, "PBEsol": 1.354, "LDA": 1.667, "one-shot HSE06": 1.269, "HSE06": 1.273}, {"member": "Hf0.5Zr0.5O2", "note": "A film that we count as having left this phase is 0.12 J/m² lower in r²SCAN+rVV10. Any faces with which it leaves its phase are passed over, so its faces needn't be those that it has at other thicknesses.", "r²SCAN+rVV10": 1.702, "r²SCAN": 1.427, "PBEsol": 1.394, "LDA": 1.702, "one-shot HSE06": 1.297, "HSE06": 1.298}], "agreement": {"margin": 0.02, "all methods": {"on_each_member's_sign": {"agree": 3, "disagree": 0}, "on_each_pair's_order": {"agree": 2, "disagree": 0, "too_close_to_tell": 1}}, "r²SCAN against r²SCAN+rVV10": {"on_each_member's_sign": {"agree": 3, "disagree": 0}, "on_each_pair's_order": {"agree": 3, "disagree": 0}, "mean_difference": -0.278, "mean_absolute_difference_as_percent_of_the_mean_size": 16.3, "mean_absolute_difference_in_changes_between_members_as_percent_of_their_mean_size": 22.7}, "PBEsol against r²SCAN+rVV10": {"on_each_member's_sign": {"agree": 3, "disagree": 0}, "on_each_pair's_order": {"agree": 3, "disagree": 0}, "mean_difference": -0.312, "mean_absolute_difference_as_percent_of_the_mean_size": 18.3, "mean_absolute_difference_in_changes_between_members_as_percent_of_their_mean_size": 32.0}, "LDA against r²SCAN+rVV10": {"on_each_member's_sign": {"agree": 3, "disagree": 0}, "on_each_pair's_order": {"agree": 3, "disagree": 0}, "mean_difference": -0.002, "mean_absolute_difference_as_percent_of_the_mean_size": 0.9, "mean_absolute_difference_in_changes_between_members_as_percent_of_their_mean_size": 34.4}, "one-shot HSE06 against r²SCAN+rVV10": {"on_each_member's_sign": {"agree": 3, "disagree": 0}, "on_each_pair's_order": {"agree": 3, "disagree": 0}, "mean_difference": -0.413, "mean_absolute_difference_as_percent_of_the_mean_size": 24.2, "mean_absolute_difference_in_changes_between_members_as_percent_of_their_mean_size": 60.2}, "HSE06 against r²SCAN+rVV10": {"on_each_member's_sign": {"agree": 3, "disagree": 0}, "on_each_pair's_order": {"agree": 2, "disagree": 0, "too_close_to_tell": 1}, "mean_difference": -0.413, "mean_absolute_difference_as_percent_of_the_mean_size": 24.2, "mean_absolute_difference_in_changes_between_members_as_percent_of_their_mean_size": 66.4}}}, {"quantity": "the film's energy over the compound's usual crystal, in meV per cation", "methods_and_checks": ["Single points, in VASP unless another code is named, on r²SCAN+rVV10 structures that the learned potential PET-MAD searched, at 0 K with static nuclei. One-shot HSE06 is HSE06's energy and levels on r²SCAN+rVV10's orbitals, without self-consistency. r²SCAN+rVV10's bare surface energies, as means over Wulff shapes, against 17 measured on oxides, nearly all by calorimetry on powders: 28% off on average (our mark is 25%), and 7 are too large in size; the changes between them are 79% off (mark 50%), and 37 of 49 go the right way. This missed our marks. The measurements disagree too: monoclinic ZrO2 has 3.45 J/m² by its heat of solution (Radha et al., 2009), and 1.93 by that of adsorbing water (Drazin and Castro, 2015). r²SCAN+rVV10's shifts of the outer atoms, against 18 from diffraction on TiO2, Al2O3, MgO and ZnO: 64% off on average (our mark is 40%), and 12 are too large in size; 16 of 18 have the right sign. This missed our marks. A search with twice the effort, from another seed, found a lower form, by over 0.02 J/m², in 0 of 40 bare films that keep their phase. The largest gain was 0.00 J/m², or 0% of their mean surface energy. The records give the forms so found, but a film with no such start may have missed as much."], "members": [{"member": "HfO2", "note": "A film that we count as having left this phase is 0.19 J/m² lower in r²SCAN+rVV10. Any faces with which it leaves its phase are passed over, so its faces needn't be those that it has at other thicknesses.", "r²SCAN+rVV10": 597.5, "r²SCAN": 539.3, "PBEsol": 516.0, "LDA": 577.6, "one-shot HSE06": 504.5, "HSE06": 502.7}, {"member": "ZrO2", "note": "A film that we count as having left this phase is 0.02 J/m² lower in r²SCAN+rVV10.", "r²SCAN+rVV10": 503.9, "r²SCAN": 451.6, "PBEsol": 442.7, "LDA": 502.8, "one-shot HSE06": 437.7, "HSE06": 437.5}, {"member": "Hf0.5Zr0.5O2", "note": "A film that we count as having left this phase is 0.12 J/m² lower in r²SCAN+rVV10. Any faces with which it leaves its phase are passed over, so its faces needn't be those that it has at other thicknesses.", "r²SCAN+rVV10": 548.3, "r²SCAN": 494.1, "PBEsol": 478.4, "LDA": 538.3, "one-shot HSE06": 471.4, "HSE06": 470.5}], "agreement": {"margin": 3.0, "all methods": {"on_each_member's_sign": {"agree": 3, "disagree": 0}, "on_each_pair's_order": {"agree": 3, "disagree": 0}}, "r²SCAN against r²SCAN+rVV10": {"on_each_member's_sign": {"agree": 3, "disagree": 0}, "on_each_pair's_order": {"agree": 3, "disagree": 0}, "mean_difference": -54.9, "mean_absolute_difference_as_percent_of_the_mean_size": 10.0, "mean_absolute_difference_in_changes_between_members_as_percent_of_their_mean_size": 6.3}, "PBEsol against r²SCAN+rVV10": {"on_each_member's_sign": {"agree": 3, "disagree": 0}, "on_each_pair's_order": {"agree": 3, "disagree": 0}, "mean_difference": -70.9, "mean_absolute_difference_as_percent_of_the_mean_size": 12.9, "mean_absolute_difference_in_changes_between_members_as_percent_of_their_mean_size": 21.7}, "LDA against r²SCAN+rVV10": {"on_each_member's_sign": {"agree": 3, "disagree": 0}, "on_each_pair's_order": {"agree": 3, "disagree": 0}, "mean_difference": -10.3, "mean_absolute_difference_as_percent_of_the_mean_size": 1.9, "mean_absolute_difference_in_changes_between_members_as_percent_of_their_mean_size": 20.1}, "one-shot HSE06 against r²SCAN+rVV10": {"on_each_member's_sign": {"agree": 3, "disagree": 0}, "on_each_pair's_order": {"agree": 3, "disagree": 0}, "mean_difference": -78.7, "mean_absolute_difference_as_percent_of_the_mean_size": 14.3, "mean_absolute_difference_in_changes_between_members_as_percent_of_their_mean_size": 28.6}, "HSE06 against r²SCAN+rVV10": {"on_each_member's_sign": {"agree": 3, "disagree": 0}, "on_each_pair's_order": {"agree": 3, "disagree": 0}, "mean_difference": -79.7, "mean_absolute_difference_as_percent_of_the_mean_size": 14.5, "mean_absolute_difference_in_changes_between_members_as_percent_of_their_mean_size": 30.3}}}, {"quantity": "the film's gap, in eV", "methods_and_checks": ["Single points, in VASP unless another code is named, on r²SCAN+rVV10 structures that the learned potential PET-MAD searched, at 0 K with static nuclei. One-shot HSE06 is HSE06's energy and levels on r²SCAN+rVV10's orbitals, without self-consistency. The crystals' ionisation energies in HSE06, one-shot or self-consistent, against 9 from photoemission on oxides and GaN: 7% off on average (our mark is 10%), and 3 are too large in size; the changes between them are 71% off (mark 50%), and 24 of 27 go the right way. This missed our marks. A search with twice the effort, from another seed, found a lower form, by over 0.02 J/m², in 0 of 40 bare films that keep their phase. The largest gain was 0.00 J/m², or 0% of their mean surface energy. The records give the forms so found, but a film with no such start may have missed as much. One-shot gaps are wider than self-consistent ones by 10% in TiO2, 32% in CeO2, and within 5% of them in our other compounds that had both."], "members": [{"member": "HfO2", "note": "A film that we count as having left this phase is 0.19 J/m² lower in r²SCAN+rVV10. Any faces with which it leaves its phase are passed over, so its faces needn't be those that it has at other thicknesses.", "r²SCAN+rVV10": 4.31, "one-shot HSE06": 5.57, "HSE06": 5.45}, {"member": "ZrO2", "note": "A film that we count as having left this phase is 0.02 J/m² lower in r²SCAN+rVV10.", "r²SCAN+rVV10": 3.92, "one-shot HSE06": 5.13, "HSE06": 5.01}, {"member": "Hf0.5Zr0.5O2", "note": "A film that we count as having left this phase is 0.12 J/m² lower in r²SCAN+rVV10. Any faces with which it leaves its phase are passed over, so its faces needn't be those that it has at other thicknesses.", "r²SCAN+rVV10": 4.07, "one-shot HSE06": 5.31, "HSE06": 5.19}], "agreement": {"margin": 0.05, "all methods": {"on_each_member's_sign": {"agree": 3, "disagree": 0}, "on_each_pair's_order": {"agree": 3, "disagree": 0}}, "one-shot HSE06 against r²SCAN+rVV10": {"on_each_member's_sign": {"agree": 3, "disagree": 0}, "on_each_pair's_order": {"agree": 3, "disagree": 0}, "mean_difference": 1.24, "mean_absolute_difference_as_percent_of_the_mean_size": 30.2, "mean_absolute_difference_in_changes_between_members_as_percent_of_their_mean_size": 12.8}, "HSE06 against r²SCAN+rVV10": {"on_each_member's_sign": {"agree": 3, "disagree": 0}, "on_each_pair's_order": {"agree": 3, "disagree": 0}, "mean_difference": 1.12, "mean_absolute_difference_as_percent_of_the_mean_size": 27.2, "mean_absolute_difference_in_changes_between_members_as_percent_of_their_mean_size": 12.8}}}, {"quantity": "the crystal's ionisation energy through the film's faces, as their mean, in eV", "methods_and_checks": ["Single points, in VASP unless another code is named, on r²SCAN+rVV10 structures that the learned potential PET-MAD searched, at 0 K with static nuclei. One-shot HSE06 is HSE06's energy and levels on r²SCAN+rVV10's orbitals, without self-consistency. The crystals' ionisation energies in HSE06, one-shot or self-consistent, against 9 from photoemission on oxides and GaN: 7% off on average (our mark is 10%), and 3 are too large in size; the changes between them are 71% off (mark 50%), and 24 of 27 go the right way. This missed our marks. A search with twice the effort, from another seed, found a lower form, by over 0.02 J/m², in 0 of 40 bare films that keep their phase. The largest gain was 0.00 J/m², or 0% of their mean surface energy. The records give the forms so found, but a film with no such start may have missed as much. One-shot gaps are wider than self-consistent ones by 10% in TiO2, 32% in CeO2, and within 5% of them in our other compounds that had both."], "members": [{"member": "HfO2", "note": "A film that we count as having left this phase is 0.19 J/m² lower in r²SCAN+rVV10. Any faces with which it leaves its phase are passed over, so its faces needn't be those that it has at other thicknesses.", "r²SCAN+rVV10": 8.3, "one-shot HSE06": 9.02, "HSE06": 9.03}, {"member": "ZrO2", "note": "A film that we count as having left this phase is 0.02 J/m² lower in r²SCAN+rVV10.", "r²SCAN+rVV10": 8.11, "one-shot HSE06": 8.84, "HSE06": 8.85}, {"member": "Hf0.5Zr0.5O2", "note": "A film that we count as having left this phase is 0.12 J/m² lower in r²SCAN+rVV10. Any faces with which it leaves its phase are passed over, so its faces needn't be those that it has at other thicknesses.", "r²SCAN+rVV10": 8.22, "one-shot HSE06": 8.94, "HSE06": 8.94}], "agreement": {"margin": 0.05, "all methods": {"on_each_member's_sign": {"agree": 3, "disagree": 0}, "on_each_pair's_order": {"agree": 3, "disagree": 0}}, "one-shot HSE06 against r²SCAN+rVV10": {"on_each_member's_sign": {"agree": 3, "disagree": 0}, "on_each_pair's_order": {"agree": 3, "disagree": 0}, "mean_difference": 0.723, "mean_absolute_difference_as_percent_of_the_mean_size": 8.8, "mean_absolute_difference_in_changes_between_members_as_percent_of_their_mean_size": 5.3}, "HSE06 against r²SCAN+rVV10": {"on_each_member's_sign": {"agree": 3, "disagree": 0}, "on_each_pair's_order": {"agree": 3, "disagree": 0}, "mean_difference": 0.73, "mean_absolute_difference_as_percent_of_the_mean_size": 8.9, "mean_absolute_difference_in_changes_between_members_as_percent_of_their_mean_size": 10.5}}}, {"quantity": "the mean surface stress, in N/m", "methods_and_checks": ["Single points, in VASP unless another code is named, on r²SCAN+rVV10 structures that the learned potential PET-MAD searched, at 0 K with static nuclei. One-shot HSE06 is HSE06's energy and levels on r²SCAN+rVV10's orbitals, without self-consistency. It hasn't been checked against measurements. A search with twice the effort, from another seed, found a lower form, by over 0.02 J/m², in 0 of 40 bare films that keep their phase. The largest gain was 0.00 J/m², or 0% of their mean surface energy. The records give the forms so found, but a film with no such start may have missed as much."], "members": [{"member": "HfO2", "note": "A film that we count as having left this phase is 0.19 J/m² lower in r²SCAN+rVV10. Any faces with which it leaves its phase are passed over, so its faces needn't be those that it has at other thicknesses.", "r²SCAN+rVV10": 1.38}, {"member": "ZrO2", "note": "A film that we count as having left this phase is 0.02 J/m² lower in r²SCAN+rVV10.", "r²SCAN+rVV10": 1.97}, {"member": "Hf0.5Zr0.5O2", "note": "A film that we count as having left this phase is 0.12 J/m² lower in r²SCAN+rVV10. Any faces with which it leaves its phase are passed over, so its faces needn't be those that it has at other thicknesses.", "r²SCAN+rVV10": 2.08}]}]}